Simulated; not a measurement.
{"formula": "C4H6ClN3Zn", "space_group": "P2_1/c", "property": "orbital make-up of the electronic states", "method": {"name": "r²SCAN+rVV10, with Löwdin's projections of the states", "program": "our DFT code", "known_error": "In our tests on 61 crystals, our DFT code and VASP agreed within 0.05 eV on a centre and 1 point on a share nine times in ten, but another choice of orbitals often changes a share by 10 to 60% of itself, and typically moves a centre by 0.1 eV, or by 0.3 for an early metal's d and 0.7 for a metal's p."}, "notes": ["Our DFT code projects the states on free atoms' orbitals, made orthogonal by Löwdin's method, and our own script averages over energy, so counts and shares are approximate.", "A shell's centre is the mean energy of the middle 80% of its filled states, over all its element's atoms, and its marks are the means around their 10% and 90% points. Its count includes its share of the bonds, so a formally empty shell has one too.", "What a shell has below the lowest energy that is counted, as in the 2s bands of N, O and F, is left out, so its count can be short.", "In our tests against measurement (in arXiv:1505.05245 and arXiv:2007.11150), r²SCAN put the d states of Zn and Cd 1.6 to 3.2 eV too high.", "Energies are from the valence-band top, and states are counted down to −12 eV, or −17 for Zn 3d. A shell may have gaps between its marks, so its centre is a mean and needn't be a level. Weight in a distant band can pull a mark far out, and the centre too.", "The shares of the highest filled and the lowest empty state are means over any states that are degenerate with them. Those within 0.3 eV can differ, since a flatter band nearby can outweigh that state.", "The rest of the states lies in shells that aren't named, such as most elements' outer s, or in no orbital, as between the atoms. Most metals' empty p shells aren't projected on, so their neighbours' counts and shares take in part of that weight.", "The remaining notes are on the crystal's structure and ground state.", "The gap in r²SCAN+rVV10 is typically 20 to 30% too narrow, by our tests."], "values": {"filled_shells": {"Zn 3d": {"electrons_per_atom": 10.0, "centre_eV": -4.75, "lower_mark_eV": -5.6, "upper_mark_eV": -2.7}, "C 2p": {"electrons_per_atom": 2.7, "centre_eV": -4.53, "lower_mark_eV": -7.8, "upper_mark_eV": -1.7}, "N 2p": {"electrons_per_atom": 3.6, "centre_eV": -4.31, "lower_mark_eV": -9.4, "upper_mark_eV": -0.9}, "H 1s": {"electrons_per_atom": 0.6, "centre_eV": -4.38, "lower_mark_eV": -7.4, "upper_mark_eV": -2.7}, "Cl 3p": {"electrons_per_atom": 5.7, "centre_eV": -0.76, "lower_mark_eV": -2.8, "upper_mark_eV": -0.1}}, "shares_within_0.3_eV_of_the_valence_band_top_percent": {"Cl 3p": 68, "N 2p": 14, "C 2p": 12, "Zn 3d": 3, "H 1s": 2, "the rest": 2}, "shares_within_0.3_eV_of_the_conduction_band_bottom_percent": {"N 2p": 41, "C 2p": 39, "H 1s": 9, "Cl 3p": 1, "the rest": 10}, "shares_of_the_highest_filled_state_percent": {"Cl 3p": 86, "C 2p": 5, "N 2p": 5, "Zn 3d": 2, "H 1s": 1, "the rest": 1}, "shares_of_the_lowest_empty_state_percent": {"N 2p": 40, "C 2p": 34, "H 1s": 12, "the rest": 14}}, "structure": {"cell": {"a": 7.356, "b": 9.218, "c": 9.758, "beta": 99.49}, "sites": [["Zn", "4e", 0.1945, 0.0575, 0.139], ["C", "4e", 0.0156, 0.6964, 0.7566], ["C", "4e", 0.1547, 0.6951, 0.8849], ["C", "4e", 0.2158, 0.2507, 0.8985], ["C", "4e", 0.3801, 0.1786, 0.4774], ["N", "4e", 0.0182, 0.6062, 0.6513], ["N", "4e", 0.1289, 0.2112, 0.2703], ["N", "4e", 0.1298, 0.1411, 0.9479], ["H", "4e", 0.2058, 0.6954, 0.4114], ["H", "4e", 0.097, 0.6526, 0.9731], ["H", "4e", 0.2714, 0.6284, 0.8686], ["H", "4e", 0.3432, 0.0788, 0.5266], ["H", "4e", 0.4457, 0.2511, 0.5589], ["H", "4e", 0.477, 0.1516, 0.4081], ["Cl", "4e", 0.4845, 0.5144, 0.6896]], "relaxed_in": "r²SCAN+rVV10", "starting_structure": "a measured one from the Crystallography Open Database"}, "ground_state": {"method": "r²SCAN+rVV10", "program": "our DFT code", "energy_above_hull_meV_per_atom": 124, "magnetic_order": "none"}, "run_times": {"this_property": ["Our DFT code, r²SCAN+rVV10 single point with density of states (60 atoms, 36 k-points, 288-point k-mesh for the density of states): 1.8 min on 16 vCPUs (AMD EPYC)."]}}